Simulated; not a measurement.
{"formula": "LaCuO3", "space_group": "Pnma", "property": "band gap and magnetic moments under pressure", "method": {"name": "r²SCAN, from cells of slightly less and more volume with the shape and atoms relaxed, at 0 K", "program": "dft", "known_error": "In our tests of r²SCAN on nine mostly stiff crystals without moments, the gap's dE/d ln V was on average 1.0 eV from the measured one and its dE/dP 7 meV per GPa, though a soft crystal's error per GPa can be many times that, and those tests say nothing of a magnet's slopes."}, "notes": ["The remaining notes are on the crystal's structure and ground state.", "The measured crystal that matches it was made under high pressure, and may be only metastable at normal pressure.", "r²SCAN can choose the wrong magnetic order, or give one to a crystal that really has none."], "caution": "Some of these results are doubtful; see the notes after them.", "values": {"gap_slope_with_pressure_meV_per_GPa": null, "gap_slope_with_log_volume_eV": null, "least_direct_gap_slope_with_log_volume_eV": null, "log_moment_slope_with_log_volume": 0.78, "hydrostatic_bulk_modulus_GPa": 165}, "structure": {"cell": {"a": 5.426, "b": 7.676, "c": 5.514}, "sites": [["La", "4c", 0.0045, 0.25, 0.4967], ["Cu", "4a", 0, 0, 0], ["O", "4c", 0.4988, 0.25, 0.5623], ["O", "8d", 0.2451, 0.5335, 0.7452]], "relaxed_in": "r²SCAN", "starting_structure": "a calculated one from the Alexandria database"}, "ground_state": {"method": "r²SCAN", "program": "dft", "energy_above_hull_meV_per_atom": 0, "band_gap_eV": 0.35, "magnetic_order": "antiferromagnetic"}, "notes_on_the_results": {"notes": ["With 1% less and more volume (steps of 0.01 in ln V), and the shape and atoms relaxed, in the same magnetic order, the pressure changes by +1.76 and −1.54 GPa, which is a bulk modulus of 165 GPa. Each 1% of volume changes a by 0.35%, b by 0.40% and c by 0.25%.", "The r²SCAN gap changes by −5 meV when squeezed and by +26 meV when stretched. Those make no single slope. The squeezed side alone gives a dE/d ln V of 0.54 eV and the stretched side 2.59, and neither counts as a result.", "The least direct gap changes by +9 meV when squeezed and by −4 meV when stretched. Those make no single slope. The squeezed side alone gives a dE/d ln V of −0.92 eV and the stretched side −0.44, and neither counts as a result.", "The integral of the spin density's size, which is 0.20 μB per atom, changes by −0.65% when squeezed and by +0.90% when stretched, so d ln m/d ln V is 0.78.", "Its elastic constants didn't settle whether the structure is mechanically stable, and these results are for it with its symmetry kept.", "The remaining notes are on the crystal's structure and ground state.", "Without a U, the gap in r²SCAN of a compound with moments on an open d shell can be several times too narrow."]}, "run_times": {"this_property": ["r²SCAN relaxation in a fixed cell, 8 runs (20 atoms, 200 k-points, spin-polarised): from 27 s (1 step) to 83 s (9 steps) on 16 vCPUs (AMD EPYC), summing to 6.8 min.", "r²SCAN single point with band energies, 3 runs (20 atoms, 200 k-points, bands at 67 k-points, spin-polarised): 24 to 29 s each on 16 vCPUs (AMD EPYC), summing to 82 s.", "Together these used 2.2 vCPU-hours."]}}